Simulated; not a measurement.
{"formula": "CdS", "space_group": "R3m", "property": "relaxed structure and formation energy", "method": {"name": "r²SCAN+rVV10", "program": "dft", "known_error": "On compounds with a large volume per atom in our tests, it missed measured formation enthalpies by 0.06 eV per atom and volumes by 1.7% on average. Its competing phases and elements may have used one too. Put on one zero, their energies agreed within 0.13 meV per atom in nine of ten, but about one magnetic run in fifty ended in another state."}, "notes": ["A learned potential took the relaxation's first steps, and DFT finished it. No distortion of lower symmetry was looked for, except any that an order of spins or orbitals brings, so the crystal may be unstable against one.", "The hull is built from a list of measured and predicted phases of these elements, in the same method. Most of those were relaxed by a learned potential and then loosely by DFT, which in a few left the potential's cell as it was.", "A label such as Cd1 counts that element's sites, in the structure's order.", "The formation energy is relative to hcp Cd and orthorhombic S₈.", "The gap in r²SCAN+rVV10 is typically 20 to 30% too narrow, by our tests."], "structure": {"cell": {"a": 4.141, "c": 30.343}, "sites": [["Cd", "3a", 0, 0, 0], ["Cd", "3a", 0, 0, 0.2221], ["Cd", "3a", 0, 0, 0.4444], ["S", "3a", 0, 0, 0.0836], ["S", "3a", 0, 0, 0.3057], ["S", "3a", 0, 0, 0.528]], "relaxed_in": "r²SCAN+rVV10", "before_relaxation": {"source": "a calculated one from the Alexandria database", "space_group": "R3m", "cell": {"a": 4.194, "c": 30.767}, "sites": [["Cd", "3a", 0, 0, 0], ["Cd", "3a", 0, 0, 0.2221], ["Cd", "3a", 0, 0, 0.4444], ["S", "3a", 0, 0, 0.0835], ["S", "3a", 0, 0, 0.3057], ["S", "3a", 0, 0, 0.528]]}}, "values": {"formation_energy_eV_per_atom": -0.785, "energy_above_hull_meV_per_atom": 0, "cohesive_energy_eV_per_atom": 2.99, "band_gap_eV": 1.57, "gap_is_direct": true, "least_direct_gap_eV": 1.57, "density_g_per_cm3": 4.79, "volume_Å3_per_atom": 25.04, "magnetic_order": "none", "dimensions_of_bonding": 3, "is_polar": true, "nearest_neighbours_Å": {"Cd–S": 2.53}, "neighbours": {"Cd1": "4 S (3 at 2.53 and 1 at 2.54 Å) [CdS₄ tetrahedron]", "Cd2": "4 S (3 at 2.53 and 1 at 2.54 Å) [CdS₄ tetrahedron]", "Cd3": "4 S (3 at 2.53 and 1 at 2.54 Å) [CdS₄ tetrahedron]", "S1": "4 Cd (3 at 2.53 and 1 at 2.54 Å)", "S2": "4 Cd (3 at 2.53 and 1 at 2.54 Å)", "S3": "4 Cd (3 at 2.53 and 1 at 2.54 Å)"}, "lowest_mixture_of_other_formulas": [{"formula": "CdS2", "space_group": "Pa-3", "share_of_atoms": 0.5, "formation_energy_eV_per_atom": -0.504, "structure_is_from": "the Materials Project"}, {"formula": "Cd2S", "space_group": "P3m1", "share_of_atoms": 0.5, "formation_energy_eV_per_atom": -0.277, "structure_is_from": "the Materials Project"}], "energy_above_that_mixture_meV_per_atom": -395}, "measured": ["Measured on CdS (wurtzite, P63mc): band gap 2.45 eV.", "Measured on CdS (P63mc): band gap 2.42 eV (bulk).", "Measured on CdS (P63mc): band gap 2.53 eV (298 K).", "Measured on CdS (P63mc): band gap 2.45 eV (298 K).", "Measured on CdS (phase not stated): band gap 2.42 eV (direct, bulk).", "Measured on CdS (hexagonal, P63mc): band gap 2.42 eV.", "Measured on CdS (P63mc): cohesive energy 538 kJ/mol (heats of formation).", "Measured on CdS (phase not stated): cohesive energy 128 kcal/mol, or 2.78 eV per atom (atomization energy per formula unit).", "Measured on CdS (phase not stated): cohesive energy 128 kcal/mol (atomization energy per formula unit).", "Measured on CdS (greenockite, P63mc): density 4.9 g/cm³ (298 K).", "Measured on CdS (greenockite, P63mc): density 4.9 g/cm³ (298 K, specific gravity).", "Measured on CdS (wurtzite, P63mc): density 4.83 g/cm³.", "Measured on CdS (greenockite, P63mc): formation enthalpy -161.9 kJ/mol (298.15 K).", "Measured on CdS (α, wurtzite, P63mc): formation enthalpy -34.5 kcal/mol (298 K).", "Measured on CdS (P63mc): formation enthalpy -161.92 kJ/mol (298 K).", "Measured on CdS (F-43m): volume 24.81 Å³/atom (diffraction)."], "notes_on_the_results": {"notes": ["Through its 4 S, each Cd shares corners with 12 Cd (Cd–S–Cd 109 to 110°).", "Another structure of this formula, a measured one (COD 1011054) in space group P6_3mc, lies 1 meV per atom below the crystal, which counts as a tie, and has nearly the same volume.", "No moments survive from a start with parallel spins.", "The band gap is direct, at Γ."]}, "run_times": {"relaxation_and_ground_state": ["The learned potential PET-MAD, first guess at the structure, which DFT may not use (6 atoms): 9 s on 4 vCPUs (Intel Xeon).", "r²SCAN+rVV10 single point, 2 runs (6 atoms): 10 s (338 k-points) and 11 s (100 k-points, spin-polarised) on 4 vCPUs (AMD EPYC).", "r²SCAN+rVV10 relaxation (6 atoms, 100 k-points, 5 steps): 10 s on 4 vCPUs (AMD EPYC).", "r²SCAN+rVV10 single point with band energies, 2 runs (6 atoms, 100 k-points): 7 s (bands at 3 k-points) and 13 s (bands at 59 k-points) on 4 vCPUs (AMD EPYC).", "Together these used 4.0 vCPU-minutes."]}}